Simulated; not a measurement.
{"formula": "Ru2CrSn", "space_group": "Fm-3m", "property": "magnetic ground state among collinear orders", "method": {"name": "r²SCAN", "program": "dft", "known_error": "On metals of V to Ni other than oxides and halides in our tests, it told rightly whether a magnet has a net moment or is an antiferromagnet in 82 of 96, made strong magnets' net moments 14% too large on average, and gave moments to 13 of 22 that have no magnetic order."}, "notes": ["The moments are spins alone, and a site's is that within a sphere whose radius is about 0.4 of its atom's shortest bond.", "The values with spin–orbit coupling rest on a further run, with no atom moved and the spins started along c. All the others leave it out.", "r²SCAN can give a metal moments that are too large, or that the real one lacks, and can choose the wrong order."], "caution": "Some of these results are doubtful; see the notes after them.", "structure": {"cell": {"a": 6.19}, "sites": [["Ru", "8c", 0.25, 0.25, 0.25], ["Cr", "4a", 0, 0, 0], ["Sn", "4b", 0.5, 0.5, 0.5]], "relaxed_in": "r²SCAN", "starting_structure": "a calculated one from the Materials Cloud three-dimensional crystals database, as copied in the data set Massive Atomic Diversity"}, "values": {"magnetic_order": "antiferromagnetic", "kind_of_order_is_decided_in_this_method": true, "net_moment_μB_per_formula_unit": 0.0, "site_moments_μB": {"Cr": [2.57, -2.57]}, "with_spin_orbit": {"sizes_of_spin_moments_μB": {"Cr": 2.57}}, "without_it_on_the_same_k_points": {"sizes_of_spin_moments_μB": {"Cr": 2.57}}, "list_of_orders": [{"order": "the ground state's order (spins opposed in 2/3 of the Cr–Cr pairs at 4.38 Å and 1/3 at 6.19 Å)", "energy_meV_per_magnetic_atom": -65}, {"order": "spins opposed in half of the Cr–Cr pairs at 4.38 Å and all at 6.19 Å", "energy_meV_per_magnetic_atom": -60}, {"order": "spins opposed in 2/3 of the Cr–Cr pairs at 4.38 Å and none at 6.19 Å", "energy_meV_per_magnetic_atom": -56}, {"order": "parallel spins", "energy_meV_per_magnetic_atom": 0}]}, "ground_state": {"method": "r²SCAN", "program": "dft", "energy_above_hull_meV_per_atom": 0}, "notes_on_the_results": {"notes": ["By their coarse meshes of k-points, the list's energies can be several meV off.", "Spins are opposed in 2/3 of the Cr–Cr pairs at 4.38 Å and in 1/3 at 6.19 Å.", "This is the lowest state found from five collinear starts. The list's distances and energies, per Cr, are from rougher runs with fewer k-points, on the structure relaxed from parallel spins. With the full k-points, and relaxed only where that promised a gain, this state lies 65 meV per Cr below parallel spins. The list leaves out the state without moments, which lies at +1443.", "Spin–orbit coupling takes the ground state's density of states at the Fermi level from 0.04 to 0.42 per eV per atom."]}}